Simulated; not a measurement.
{"formula": "Pb2ScInBr8", "space_group": "P2/m", "property": "refractive index and optical absorption", "method": {"name": "r²SCAN+rVV10 by independent particles, moved to HSE06's gap, without excitons, local fields, phonons or spin–orbit coupling", "program": "dft", "known_error": "In our tests on 54 crystals with direct gaps over 1.2 eV, it missed the refractive index measured below the gap by 3% on average, while Abbe numbers were about a quarter too high, and absorption near the edge was often only half the measured."}, "notes": ["If p, d or f levels of Pb form a band edge, spin–orbit coupling mixes them, which can brighten a weak or forbidden transition, though not one that parity forbids, and can shrink the spread between polarisations.", "The onsets share the error of HSE06's gap. In our tests on ten halides of Tl or Pb, HSE06 without spin–orbit coupling missed the measured gap by 0.3 eV on average, either way.", "In our tests on five halides of Tl or Pb, HSE06's gap with the coupling was 0.4 to 1.0 eV narrower than the measured one.", "Coordinates of k are in the reciprocal axes of the conventional cell.", "The remaining notes are on the crystal's structure and ground state.", "Without spin–orbit coupling, the gap in r²SCAN+rVV10 of a compound of Pb, Bi or Po can be far wider than the real one, as it is in PbTe and Bi₂Te₃.", "With spin–orbit coupling a gap in r²SCAN+rVV10 is usually too narrow, so it needn't be nearer the real one than the gap without."], "caution": "Some of these results are doubtful; see the notes after them.", "values": {"refractive_index_at_long_wavelengths": 2.16, "electronic_permittivity": 4.69, "refractive_index_at_589_nm": 2.33, "refractive_index_at_589_nm_by_polarisation": {"at 44° from c": 2.24, "at 43° from a": 2.29, "along b": 2.45}, "birefringence_at_long_wavelengths": 0.104, "birefringence_at_589_nm": 0.208, "abbe_number": null, "onset_of_direct_absorption_at_1_per_μm_eV": 2.49, "onset_above_band_gap_eV": 0.26, "onset_of_direct_absorption_at_10_per_μm_eV": 2.73, "direct_absorption_at_589_nm_per_μm": 0, "efficiency_of_an_ideal_solar_cell_0.5_μm_thick_by_direct_absorption_percent": 11.8}, "structure": {"cell": {"a": 6.596, "b": 8.926, "c": 7.007, "beta": 91.2}, "sites": [["Pb", "2i", 0, 0.2452, 0], ["Sc", "1g", 0.5, 0, 0.5], ["In", "1h", 0.5, 0.5, 0.5], ["Br", "2m", 0.2825, 0, 0.8204], ["Br", "2n", 0.2426, 0.5, 0.8698], ["Br", "4o", 0.2579, 0.2112, 0.3603]], "relaxed_in": "r²SCAN+rVV10", "starting_structure": "a calculated one from the Alexandria database"}, "ground_state": {"method": "r²SCAN+rVV10", "program": "dft", "energy_above_hull_meV_per_atom": 73, "magnetic_order": "none"}, "notes_on_the_results": {"notes": ["Every transition is moved up by 0.63 eV, which makes the least direct gap 2.31 eV, as in HSE06. The band gap in HSE06 is 2.24 eV, and without phonons nothing is absorbed between the two.", "The transition across r²SCAN+rVV10's least direct gap, at the zone-boundary point k = (0.5, 0.5, 0), is weak: its Kane energy 2|p|²/m is 0.05 eV, as a mean over polarisations. The first transition at that point whose mean Kane energy is 1 eV or more lies 1.35 eV higher.", "Some polarisation reaches 1 per μm at 2.44 eV, and at 2.64 eV all of them do, a spread of 0.20 eV. The first polarisation lies along b and the last at 40° from c, 90° apart.", "Up to 9 eV, the mean ε₂, smoothed by 0.1 eV, has peaks of 1.5 at 2.8 eV and 7.0 at 6.1 eV.", "The mean index rises by 0.2721 from 656 to 486 nm, for an Abbe number of 4.9, which doesn't count, since the crystal absorbs at or near those wavelengths.", "Sunlight (AM1.5G) offers 10.0 mA/cm² above the band gap of 2.24 eV, of which a film 500 nm thick on a mirror, with no reflection at its front, absorbs 6.6 by direct transitions. With only the radiative loss of a perfect absorber with that gap, a film's efficiency would be 11.8%.", "Spin–orbit coupling, which is left out, narrows the least direct gap by 0.23 eV, and may move the onsets by as much. The absorption at 589 nm could then be much stronger. A solar cell's efficiency could be far from this one."]}, "run_times": {"this_property": ["HSE06 single point with band energies (12 atoms, 24 k-points, bands at 6 k-points): 14 s on 16 vCPUs (Intel Xeon).", "r²SCAN+rVV10 single point with independent-particle optics (12 atoms, 48 k-points, 24-point k-mesh for the optics, 130 bands, k·p interpolation between the k-points): 1.9 min on 4 vCPUs (Intel Xeon).", "r²SCAN+rVV10 single point with independent-particle optics (12 atoms, 48 k-points, 1 k-point for the optics, 30 empty bands): 48 s on 4 vCPUs (Intel Xeon).", "Together these used 14 vCPU-minutes."]}}